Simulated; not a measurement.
{"subject": "Segregation of Sb in place of Si to the coincidence interface of C54 TiSi2(001) with Si-terminated 3C-SiC(111)", "series": ["Guests in place of Si at the coincidence interface of C54 TiSi2(001) with Si-terminated 3C-SiC(111), in which the guest changes", "Sb in place of Si at the interfaces of TiSi2 (C54), in which the other material or the faces that meet changes"], "method": "Plane-wave PAW r²SCAN, at a cutoff of 390 eV, with no spin–orbit coupling, zero-point energy or entropy. The periodic cell has 119 sites and one guest for every 0.59 nm² of the interface, 8.2 Å from its images. Its size is fixed, and its second interface, whose atoms are held, is 14.9 Å away across the TiSi2. The learned potential PET-MAD proposed forms at the interface from 62 starts. r²SCAN relaxed 9 of those forms, mostly the likeliest to be lowest. The perfect crystal, in a cell of 96 sites, was searched likewise. Throughout, the perfect crystal included, the guest replaces one Si atom. It may prefer another sort of site, which isn't compared here. A guest beside a vacancy wasn't tried, and a large one may lie lower there. Nor was it tried on the sites of the SiC or inside that, where it may lie lower. Relaxations ran to 0.015 eV/Å, looser than the program's default, on 6 k-points with a Gaussian smearing of 0.25 eV. Each energy is a single point on 39 k-points, at a smearing of 0.15 eV, with a search for lower electronic states, extrapolated to no smearing. In those the program solves a few k-points and interpolates to the rest, which isn't its default, and the search's trials take a coarser mesh. The other cells' meshes are about as dense. The other methods are such single points on r²SCAN's lowest structures, scaled to their own volume of TiSi2: PBEsol (390 eV, lengths × 0.996) and RPBE (390 eV, lengths × 1.0114). Neighbours are an element's atoms up to 1.25 times as far as its nearest. A segregation energy is a form's energy less that of the guest's lowest form in the perfect crystal, so a negative one means that the interface binds it. Whether the guest would dissolve or precipitate isn't tested.", "known_errors": "In our tests on 6 cases at interfaces, twice the area moved the lowest segregation energy by 0.04 eV on average (8% of the mean size, and at most 0.11 eV), and the change in the work of separation by 0.07 eV on average (8% of the mean size, and at most 0.18 eV). Harder searches on other potentials found a form over 0.05 eV lower, in the bulk or at the interface, in none of 20 random cases, and on the faces in 4 of 20. None of those tests had a compound wire or SiO2. ", "lab_check": "Too few measurements could be compared to pass or fail our segregation energies at interfaces. Against the only one, a loosely measured enthalpy at Al's interface with Al₂O₃, r²SCAN bound the guest too weakly, by 57% of the measured size.", "clean_interface": {"method": "r²SCAN", "surface_cells_of_wire_and_partner": [3, 7], "angle_between_their_shortest_lattice_vectors_deg": 10.7, "wire_strain_percent": 0, "partner_principal_strains_percent": [1.6, 1.0], "wire_thickness_A": 14.9, "partner_thickness_A": 10.3, "wire_atoms_in_a_full_layer": 9, "wire_atoms_added_at_the_interface": 0, "wires_outer_layers": [{"atoms": 9, "spacing_from_the_partners_first_layer_A": 2.26}], "pairs_across_the_interface": {"Si-C": {"shortest_A": 3.11}, "Si-Si": {"shortest_A": 2.36, "within_2.66_A": {"pairs_per_nm2": 10.2, "mean_A": 2.51}}, "Ti-C": {"shortest_A": 2.49, "within_2.83_A": {"pairs_per_nm2": 3.4, "mean_A": 2.57}}, "Ti-Si": {"shortest_A": 2.61, "within_3.25_A": {"pairs_per_nm2": 15.3, "mean_A": 2.81}}}, "work_of_separation_J_m2": 2.83, "parted_face": "The faces keep the interface's own arrangement or number of atoms, so they aren't both perfect.", "work_of_adhesion_against_a_perfect_face_J_m2": 2.8, "work_of_parting_one_layer_within_the_wire_J_m2": 2.85, "found_by": "learned potentials' searches over translations and the number of the wire's formula units, with the lowest forms relaxed in r²SCAN. The orientation and termination were chosen, and the interface was kept sharp.", "antisites": "The clean interface already has Ti on a site of the crystal's Si (0.8 Å from the plane) and Si on a site of the crystal's Ti (1.4 Å from the plane). Sites here are named by their atoms in the clean cell. So a guest or vacancy in such an atom's place is really on the other sublattice, and its binding includes that antisite's removal, while the other element in its place restores the crystal's order."}, "in_the_perfect_crystal": [{"form": "in place of Si", "r²SCAN": {"site_without_the_guest": {"neighbours": "5 Si at a mean 2.66 Å and 5 Ti at a mean 2.67 Å", "Voronoi_volume_A3": 13.9}, "guest_to_neighbours_A": {"Ti": [2.62, 2.62, 2.77, 2.77, 2.83], "Si": [2.68, 2.68, 2.79, 2.89, 2.9, 3.21, 3.21, 3.21, 3.21]}, "guest_Voronoi_volume_A3": 15.3, "largest_move_of_the_host_A": 0.17, "guest_Bader_charge_e": -0.59, "guest_Hirshfeld_moment_muB": 0.0}, "PBEsol": {"guest_Hirshfeld_moment_muB": 0.0}, "RPBE": {"guest_Hirshfeld_moment_muB": 0.0}}], "at_the_interface": [{"form": "in place of Si, 1.2 Å from the plane", "such_places_per_nm2": 1.7, "r²SCAN": {"site_without_the_guest": {"Voronoi_volume_A3": 14.9}, "guest_to_neighbours_A": {"Si": [2.53, 2.7, 2.99, 3.01, 3.05, 3.11, 3.13], "Ti": [2.67, 2.72, 2.76, 2.84], "C": [3.15, 3.52, 3.86]}, "guest_Voronoi_volume_A3": 16.8, "largest_move_of_the_host_A": 0.37, "guest_Bader_charge_e": -0.63, "guest_Hirshfeld_moment_muB": 0.0, "segregation_energy_eV": -0.17}, "PBEsol": {"guest_Hirshfeld_moment_muB": 0.0}, "RPBE": {"guest_Hirshfeld_moment_muB": 0.0}}, {"form": "in place of Si, 1.4 Å from the plane (the roomiest site)", "such_places_per_nm2": 1.7, "r²SCAN": {"site_without_the_guest": {"neighbours": "6 Si at a mean 2.65 Å, 2 Ti at a mean 2.67 Å and 3 C at a mean 3.68 Å", "Voronoi_volume_A3": 15.4}, "guest_to_neighbours_A": {"Si": [2.59, 2.69, 2.73, 2.75, 2.9, 3.01, 3.12, 3.17], "Ti": [2.73, 2.79, 3.36], "C": [3.32, 3.78, 4.01]}, "guest_Voronoi_volume_A3": 17.2, "largest_move_of_the_host_A": 0.21, "guest_Bader_charge_e": -0.27, "guest_Hirshfeld_moment_muB": 0.0, "segregation_energy_eV": -0.07}}, {"form": "in place of Si, 1.2 Å from the plane", "such_places_per_nm2": 1.7, "r²SCAN": {"site_without_the_guest": {"Voronoi_volume_A3": 14.8}, "guest_to_neighbours_A": {"Si": [2.63, 2.7, 2.82, 2.86, 2.87, 3.12, 3.13, 3.16], "Ti": [2.7, 2.76, 2.8], "C": [3.18, 3.58, 3.86]}, "guest_Voronoi_volume_A3": 16.7, "largest_move_of_the_host_A": 0.49, "guest_Bader_charge_e": -0.47, "guest_Hirshfeld_moment_muB": 0.0, "segregation_energy_eV": -0.07}}, {"form": "in place of Si, 3.2 Å from the plane", "such_places_per_nm2": 1.7, "r²SCAN": {"site_without_the_guest": {"neighbours": "6 Si at a mean 2.68 Å and 5 Ti at a mean 2.76 Å", "Voronoi_volume_A3": 14.2}, "guest_to_neighbours_A": {"Ti": [2.71, 2.75, 2.8, 2.86, 2.9], "Si": [2.72, 2.77, 2.79, 2.81, 2.83, 2.99, 3.32, 3.4]}, "guest_Voronoi_volume_A3": 16.1, "largest_move_of_the_host_A": 0.66, "guest_Bader_charge_e": -0.52, "guest_Hirshfeld_moment_muB": 0.0, "segregation_energy_eV": -0.03}}, {"form": "in place of Si, 3.2 Å from the plane", "such_places_per_nm2": 1.7, "r²SCAN": {"site_without_the_guest": {"neighbours": "5 Si at a mean 2.70 Å and 6 Ti at a mean 2.71 Å", "Voronoi_volume_A3": 14.2}, "guest_to_neighbours_A": {"Ti": [2.63, 2.67, 2.73, 2.8, 2.87, 2.9], "Si": [2.68, 2.76, 2.87, 2.88, 2.96, 3.16, 3.28, 3.3]}, "guest_Voronoi_volume_A3": 15.5, "largest_move_of_the_host_A": 0.21, "guest_Bader_charge_e": -0.69, "guest_Hirshfeld_moment_muB": 0.0, "segregation_energy_eV": -0.01}}, {"form": "in place of Si, 1.1 Å from the plane", "such_places_per_nm2": 1.7, "r²SCAN": {"site_without_the_guest": {"neighbours": "4 Si at a mean 2.54 Å, 3 Ti at a mean 2.62 Å and 3 C at a mean 3.47 Å", "Voronoi_volume_A3": 14.8}, "guest_to_neighbours_A": {"Si": [2.48, 2.64, 2.76, 2.92, 2.98], "Ti": [2.68, 2.73, 2.77], "C": [3.19, 3.47, 3.73]}, "guest_Voronoi_volume_A3": 16.7, "largest_move_of_the_host_A": 0.26, "guest_Bader_charge_e": -0.57, "guest_Hirshfeld_moment_muB": 0.0, "segregation_energy_eV": 0.06}}, {"form": "in place of Si, 3.4 Å from the plane (the tightest site)", "such_places_per_nm2": 1.7, "r²SCAN": {"site_without_the_guest": {"neighbours": "7 Si at a mean 2.67 Å and 4 Ti at a mean 2.69 Å", "Voronoi_volume_A3": 13.6}, "guest_to_neighbours_A": {"Si": [2.67, 2.69, 2.79, 2.79, 2.81, 2.85, 3.11, 3.23, 3.28], "Ti": [2.68, 2.79, 2.79, 2.8]}, "guest_Voronoi_volume_A3": 15.7, "largest_move_of_the_host_A": 0.65, "guest_Bader_charge_e": -0.37, "guest_Hirshfeld_moment_muB": 0.0, "segregation_energy_eV": 0.26}}], "lowest_form": {"segregation_energy_eV": {"r²SCAN": -0.17, "PBEsol": -0.05, "RPBE": -0.19}, "agreement": "In r²SCAN and RPBE the interface binds the guest. In PBEsol the value is within 0.05 eV of zero. They span 0.14 eV, or 74% of the largest."}, "cohesion": {"method": "The cell is parted between its two materials by 13 Å of vacuum, with a dipole correction, and relaxed. The change in the work of separation is the guest's energy on the faces less that in its lowest form at the interface (Rice and Wang's measure), so a positive one strengthens it and a negative one embrittles it. This is ideal brittle parting, with no plasticity, and it matters only as far as the guest gathers there. r²SCAN relaxed 6 forms on the faces, all but one from the potential. The two materials stay joined at the cell's second interface.", "lab_check": "This sort missed its lab check, of the sign of a guest's effect on adhesion. With the guest in the lowest form that counted on either face, r²SCAN (in some cases r²SCAN+rVV10) had the right sign in 12 of 13 cases where it lowers a measured adhesion, and in 6 of 11 where it raises one (3 of 11 before we found values on oxides' faces unsound, and stopped counting them). With the guest kept on the wire's face those were 9 of 13 and 9 of 11. Most of the measurements are loose, and a bare face can be far more reactive than a real one.", "doubts": ["Some of these results are doubtful; see the notes after them."], "with_the_guest_on_the_face_of_the_wire": {"form": "in place of Si, 0.6 Å beyond the outermost plane of the face of TiSi2", "r²SCAN": {"site_without_the_guest": {"neighbours": "1 Si at a mean 2.39 Å and 4 Ti at a mean 2.62 Å"}, "guest_off_that_site_A": 0.6, "guest_to_neighbours_A": {"Si": [2.67, 3.27], "Ti": [2.75, 2.76, 2.86, 3.18]}, "largest_move_of_the_host_A": 0.15, "guest_Bader_charge_e": -0.74, "guest_Hirshfeld_moment_muB": 0.01, "change_in_work_function_eV": 0.07, "segregation_energy_eV": -1.61}, "PBEsol": {"guest_Hirshfeld_moment_muB": 0.0}, "RPBE": {"guest_Hirshfeld_moment_muB": 0.0}, "change_in_work_of_separation_eV_per_guest": {"r²SCAN": -1.45, "PBEsol": -1.4, "RPBE": -1.34}}, "with_the_guest_on_the_face_of_the_other_material": {"form": "2.1 Å beyond the outermost plane of the face of SiC, with one Si site left empty on the other face", "r²SCAN": {"site_without_the_guest": {"neighbours": "5 Si at a mean 2.66 Å and 2 Ti at a mean 2.60 Å"}, "guest_to_neighbours_A": {"Si": [2.7, 2.71, 2.71], "C": [2.98]}, "largest_move_of_the_host_A": 0.29, "guest_Bader_charge_e": -0.04, "guest_Hirshfeld_moment_muB": 0.04, "change_in_work_function_eV": -0.23}, "PBEsol": {"guest_Hirshfeld_moment_muB": 0.07}, "RPBE": {"guest_Hirshfeld_moment_muB": 0.05}}, "notes_on_the_results": {"doubts": ["In r²SCAN, PBEsol and RPBE, on the faces, the cell without the guest is magnetic, and the guest can change its moments."]}}, "structure": {"about": "The lowest form at the interface, relaxed in r²SCAN, in Å, from the guest outwards. The interface is normal to z.", "cell": [[7.115, 4.132, 0.0], [-7.158, 4.132, 0.0], [-0.29, -1.287, 25.18]], "atoms": "Sb 0.00 0.00 0.00; Si -0.90 0.21 2.35; Ti -0.48 2.62 -0.18; Si -0.44 1.23 -2.36; Ti 2.07 -1.76 -0.16; Ti -0.42 -1.61 -2.20; Ti 2.48 1.34 0.28; Si -2.60 -1.40 -0.49; Si 2.05 -0.17 -2.20; Si -2.79 1.22 -0.18; Si 2.12 -0.46 2.24; Si -0.14 -3.13 -0.06; C 0.44 -0.96 2.97; C -0.60 2.03 2.82; Si 0.10 -2.70 2.26; Si 1.10 2.67 2.18; Si -2.67 -0.06 -2.44; C -2.64 -0.34 2.80; C 2.45 1.41 2.74; Ti 1.99 2.54 -2.32; Si -2.92 -2.12 2.19; Si 4.37 -0.41 -0.03; Ti -2.74 2.57 -2.31; Ti 0.80 0.46 -4.40; Si -0.33 3.95 -2.32; Si -4.01 0.89 2.15; C -1.60 -3.29 2.88; Si -1.61 -0.97 -4.43; C 3.52 -1.53 2.91; Si 4.20 1.07 -2.21; Si 0.44 -0.94 4.80; Si 0.82 -2.26 -4.39; Si -1.59 1.85 -4.46; Si -0.59 2.04 4.73; Si -5.29 -0.30 -0.14; Si -2.63 -0.34 4.72; Si 3.11 -0.94 -4.40; C 0.77 0.86 5.34; Si 2.46 1.43 4.68; Si 0.76 3.20 -4.42; Si 5.17 -0.91 2.24; C -1.27 -1.51 5.37; Si -5.14 1.11 -2.31; Si 3.20 1.86 -4.42; Si -1.60 -3.28 4.75; C -2.29 1.43 5.35; Ti -3.98 0.46 -4.46; C 1.80 -2.11 5.39; Si 3.50 -1.52 4.77; C -5.68 0.26 2.88; C 3.82 0.27 5.35; Si 0.76 -0.94 -6.52; Ti -1.62 0.45 -6.55; Si 0.77 1.83 -6.52; C -4.33 -0.94 5.33; Ti 5.53 0.46 -4.38; Si -1.55 -2.30 -6.53; Ti 3.16 0.44 -6.53; Si 0.77 0.87 7.24; Si -5.68 0.26 4.75; Si -1.65 3.20 -6.53; Si -1.26 -1.50 7.25; Si -2.29 1.44 7.23; Si -4.00 -0.96 -6.54; Si 1.80 -2.10 7.26; Si -3.95 1.87 -6.55; C -0.93 0.29 7.85; C 2.14 -0.31 7.85; Si 3.82 0.28 7.23; C 0.10 -2.70 7.87; C 1.11 2.63 7.88; Si -4.32 -0.92 7.23; C -2.96 -2.09 7.85; Si -0.41 -0.29 -8.64; C 6.89 -0.33 5.36; C -4.00 0.85 7.84; Si 1.92 1.13 -8.63; Ti -0.45 2.52 -8.64; Ti 1.96 -1.68 -8.65; Ti -6.36 0.46 -6.53; Si -0.46 -3.03 -8.64; Si -2.86 1.11 -8.70; Ti -2.80 -1.64 -8.64; C 5.19 -0.91 7.84; Si 4.36 -0.27 -8.69; Si -0.91 0.28 9.74; Si 2.12 -0.32 9.74; Si 6.90 -0.32 7.24; Si -5.13 -0.27 -8.64; Si 0.11 -2.66 9.77; Si 1.10 2.63 9.77; C 0.44 -0.89 10.26; Si -2.94 -2.08 9.73; Si -3.98 0.87 9.71; C -0.59 2.08 10.41; C -2.64 -0.27 10.33; Si -0.51 1.06 -10.65; C 2.51 1.45 10.40; Si 1.98 -0.22 -10.65; Ti -0.35 -1.68 -10.80; C 3.51 -1.52 10.33; C -1.61 -3.25 10.41; Si 5.20 -0.89 9.69; Si -2.78 -0.26 -10.77; Ti 1.84 2.50 -10.80; Si -0.42 3.95 -10.79; Ti -2.84 2.48 -10.92; Si 4.27 1.09 -10.74; C -5.68 0.24 10.41; Si -5.22 0.99 -10.80; Si -1.99 -0.02 12.23; Si -0.14 1.58 12.30; Ti 0.43 -0.90 12.44; Si 2.79 0.65 12.30; Si 2.86 -1.75 12.20; Si -1.87 -2.44 12.30; Si 1.07 -3.37 12.32; Ti -4.26 -0.98 12.14; Ti 5.15 -0.83 12.24"}, "run_times": ["relaxations with the learned potential PET-MAD, which propose the guest's sites, 3 runs (96 to 119 atoms): 73 to 151 s each on 16 vCPUs (AMD EPYC, Intel Xeon).", "r²SCAN relaxation, 28 runs (96 to 119 atoms): 53 to 1,121 s each on 8 vCPUs (AMD EPYC, AMD EPYC 9755, Intel Xeon).", "r²SCAN single point, with a search for lower electronic states, in the DFT code, 10 runs (96 to 119 atoms): 290 to 1,190 s each on 8 vCPUs (AMD EPYC, Intel Xeon).", "PBEsol stresses of the perfect crystal, for its lattice, in the DFT code (6 atoms): 76 s on 16 vCPUs (AMD EPYC).", "PBEsol single point, with a search for lower electronic states, in the DFT code, 4 runs (96 to 119 atoms): 195 to 280 s each on 8 vCPUs (AMD EPYC, Intel Xeon).", "RPBE stresses of the perfect crystal, for its lattice, in the DFT code (6 atoms): 59 s on 16 vCPUs (AMD EPYC).", "RPBE single point, with a search for lower electronic states, in the DFT code, 4 runs (96 to 119 atoms): 122 to 435 s each on 8 vCPUs (AMD EPYC, Intel Xeon).", "r²SCAN single point, with a search for lower electronic states, in the DFT code, 2 runs (119 atoms): 45 to 60 s each on one H200.", "r²SCAN single point, with a search for lower electronic states, in the DFT code, 6 runs (119 atoms): 43 to 60 s each on one H100.", "PBEsol single point, with a search for lower electronic states, in the DFT code, 3 runs (119 atoms): 33 to 37 s each on one H100.", "PBEsol single point, with a search for lower electronic states, in the DFT code (119 atoms): 30 s on one H200.", "RPBE single point, with a search for lower electronic states, in the DFT code, 3 runs (119 atoms): 35 to 40 s each on one H100.", "RPBE single point, with a search for lower electronic states, in the DFT code (119 atoms): 33 s on one H200."]}